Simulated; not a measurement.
{"material": "amorphous Y₀.₆Hf₀.₄O₁.₇ on monolayer MoS₂", "family": "amorphous insulators on monolayer channels", "design": {"channel": "MoS2", "host": "Y", "guest": "Hf", "share": 0.4, "nitrogen": 0}, "what": "one periodic stack of amorphous Y₀.₆Hf₀.₄O₁.₇ and monolayer MoS₂, with two interfaces", "formula": "Hf16Mo12Y24H8O72S24", "method": "A stack is periodic, with one perfect trigonal prismatic sheet of 12 formula units between the two faces of a film of the insulator. The film was melted and quenched alone by the learned potential PET-MAD, with every mass set to 25 u, and four hydrogens on each face, which extra anions balance (two H₂O in an oxide). Restraints kept it within 21 Å, the anions apart, and each hydrogen on an anion near its face. That potential, with D3's dispersion, laid the sheet on the film and set the stack's height. Then r²SCAN+rVV10 relaxed its atoms for up to about eight steps at Γ, and r²SCAN at one other k-point lined up the sheet and the film's middle by the potentials at their atoms. The insulator's edges are medians over 6 cells of the glass alone, which PET-MAD quenched and r²SCAN relaxed. They are from PBE0 with 1/ε∞ of exact exchange, in one snapshot of PET-MAD's zero-point and 300 K vibrations. The sheet is cut from the 2H crystal, as r²SCAN+rVV10 relaxes that. Its edges are the free sheet's in HSE06, each moved as spin–orbit coupling moves r²SCAN's. The code is our DFT code, but for the crystal, the spin–orbit shifts and the glass's ε∞, which are VASP's.", "check_against_measurements": {"summary": "This method failed its check, against 20 barriers for holes by photoemission on MoS₂ and WS₂ of one or more layers. A change of insulator was 1.31 eV off (root mean square), where 0.5 was allowed and predicting no change gives 1.28. The values were 1.0 eV off, and the worst, one each of TiO₂ and ZnO, 2.5 eV. Three changes of channel on silica were 0.95 eV off, against 0.57. Six conduction edges by internal photoemission were from 0.4 eV too low to 1.4 eV too high. These figures are from before hydrogen was tethered to the anions in the melt. The channel's gap, which the barrier for electrons subtracts, is unchecked, as are the density, the permittivity and the bonds.", "properties": {}}, "caveats": ["The barriers rest on the dipoles of the film's faces, which the potential and the assumed amount of hydrogen set, and the standard errors leave that out. The potential feels no long-range field, and nothing keeps a film unpolarised. So a stack's barriers are for the film's middle, between faces whose own can differ by 2 eV. An insulator that is grown on a sheet may meet it quite differently, and its screening of the sheet's gap isn't included.", "A stack has a gap if r²SCAN gives it over 0.3 eV at its one k-point. The others are averaged in, and the mean is unsound if they are the majority.", "By our own rule, a cell is partly crystallised if its cations' strongest Bragg peak is over half a perfect crystal's. Glassy ones have 0.15 to 0.4 of it, and some lie between.", "The hybrid's gaps of these glasses can miss those of real films by about 2 eV either way. Silica's is 9.9 eV against a measured 8.9 (Afanas'ev and Stesmans, 2000).", "The quick quench leaves defects in some films, such as molecules of water, or silicon with under four anions."], "this_stack": {"electron_barrier_ev": 3.219, "hole_barrier_ev": 0.688, "r2scan_gap_at_one_k_point_ev": 1.684}, "mean_of_all_stacks": {"electron_barrier_ev": 3.19, "hole_barrier_ev": 0.718, "percent_with_a_gap": 100.0}, "partly_crystallised": false, "strongest_bragg_peak_of_the_cations": 0.378, "closest_pair_across_without_hydrogen": {"atoms": "S–O", "angstrom": 2.85}, "hydrogens_on_no_anion": 0, "oxygens_with_two_or_more_hydrogens": 0, "quench_ps": 14.1, "structure_from_learned_potential": {"lattice_angstrom": [[11.0, 0.0, 0.0], [-5.5, 9.526, 0.0], [0.0, 0.0, 23.211]], "sites_fractional": [["Mo", 0.1783, 0.7104, 0.07], ["S", 0.8429, 0.3768, 0.0012], ["S", 0.8443, 0.3763, 0.1347], ["Mo", 0.3445, 0.0446, 0.0699], ["S", 0.012, 0.7107, 0.0034], ["S", 0.0088, 0.7093, 0.1366], ["Mo", 0.1782, 0.211, 0.0688], ["S", 0.844, 0.879, 0.0031], ["S", 0.8443, 0.8806, 0.136], ["Mo", 0.3446, 0.544, 0.0697], ["S", 0.0117, 0.2109, 0.0007], ["S", 0.0122, 0.214, 0.1334], ["Mo", 0.5113, 0.8789, 0.0704], ["S", 0.1804, 0.5467, 0.0016], ["S", 0.1769, 0.5425, 0.1359], ["Mo", 0.5104, 0.3761, 0.0692], ["S", 0.176, 0.0421, 0.0034], ["S", 0.177, 0.0449, 0.1368], ["Mo", 0.678, 0.7122, 0.0694], ["S", 0.3447, 0.3773, 0.0026], ["S", 0.344, 0.3766, 0.1364], ["Mo", 0.8438, 0.0457, 0.0686], ["S", 0.5109, 0.7138, 0.0038], ["S", 0.5117, 0.7109, 0.1369], ["Mo", 0.6768, 0.2101, 0.0689], ["S", 0.3446, 0.8779, 0.0029], ["S", 0.3439, 0.8785, 0.1367], ["Mo", 0.8443, 0.543, 0.0689], ["S", 0.5102, 0.2098, 0.0022], ["S", 0.5114, 0.2115, 0.1366], ["Mo", 0.0098, 0.8774, 0.07], ["S", 0.6793, 0.5451, 0.0025], ["S", 0.6779, 0.544, 0.136], ["Mo", 0.0117, 0.3786, 0.0672], ["S", 0.6763, 0.0439, 0.0019], ["S", 0.6787, 0.0462, 0.1367], ["Hf", 0.7696, 0.4494, 0.6646], ["Hf", 0.1719, 0.6248, 0.3064], ["O", 0.2293, 0.9109, 0.3886], ["Y", 0.9032, 0.8916, 0.7543], ["O", 0.3782, 0.9864, 0.512], ["O", 0.3487, 0.7137, 0.2485], ["O", 0.7484, 0.1769, 0.32], ["O", 0.4493, 0.6041, 0.7503], ["O", 0.527, 0.5872, 0.8973], ["O", 0.9892, 0.4623, 0.545], ["O", 0.133, 0.5172, 0.8183], ["Hf", 0.3451, 0.2636, 0.8177], ["O", 0.8219, 0.9191, 0.5243], ["Y", 0.8206, 0.1666, 0.6958], ["Hf", 0.9355, 0.0427, 0.4528], ["O", 0.4036, 0.2645, 0.5022], ["O", 0.7715, 0.7568, 0.2589], ["O", 0.8539, 0.335, 0.6353], ["O", 0.5303, 0.0191, 0.4102], ["Y", 0.3834, 0.6283, 0.5655], ["Hf", 0.6965, 0.0104, 0.8222], ["Y", 0.7839, 0.8875, 0.6167], ["O", 0.0511, 0.822, 0.7447], ["O", 0.0452, 0.4359, 0.3599], ["O", 0.2624, 0.3692, 0.8537], ["O", 0.6561, 0.9649, 0.7394], ["Hf", 0.4954, 0.3256, 0.3085], ["O", 0.1645, 0.7903, 0.8708], ["O", 0.8942, 0.7814, 0.8939], ["O", 0.0956, 0.7028, 0.4674], ["O", 0.4415, 0.0874, 0.2957], ["O", 0.5139, 0.8215, 0.5066], ["Y", 0.6851, 0.3102, 0.8023], ["O", 0.6554, 0.1945, 0.5387], ["Y", 0.6603, 0.7435, 0.4709], ["Hf", 0.8545, 0.2419, 0.5558], ["O", 0.7913, 0.524, 0.7447], ["Y", 0.0345, 0.6446, 0.8017], ["Y", 0.9121, 0.6733, 0.2732], ["O", 0.251, 0.6579, 0.636], ["O", 0.4209, 0.1405, 0.7787], ["O", 0.8896, 0.0274, 0.8255], ["O", 0.0384, 0.2758, 0.5976], ["O", 0.0777, 0.9826, 0.4617], ["Y", 0.3717, 0.9512, 0.8331], ["Y", 0.163, 0.2356, 0.6608], ["O", 0.0789, 0.845, 0.5872], ["O", 0.7451, 0.7338, 0.6883], ["O", 0.5029, 0.6021, 0.3984], ["O", 0.7276, 0.5084, 0.588], ["O", 0.2826, 0.7917, 0.7584], ["Y", 0.0741, 0.4416, 0.4553], ["Y", 0.1405, 0.2853, 0.328], ["Y", 0.1622, 0.8042, 0.6684], ["O", 0.4948, 0.4957, 0.2869], ["Hf", 0.0092, 0.7826, 0.4152], ["O", 0.502, 0.8381, 0.8416], ["Hf", 0.7185, 0.606, 0.8708], ["O", 0.7853, 0.8863, 0.4061], ["O", 0.2138, 0.3438, 0.4231], ["O", 0.2686, 0.5911, 0.4873], ["O", 0.9853, 0.5903, 0.6541], ["Y", 0.8406, 0.9541, 0.3153], ["O", 0.6007, 0.1128, 0.8522], ["O", 0.549, 0.424, 0.8121], ["Hf", 0.4057, 0.4159, 0.4448], ["O", 0.2091, 0.2188, 0.7542], ["Hf", 0.614, 0.5724, 0.7369], ["O", 0.3321, 0.7225, 0.3625], ["O", 0.5038, 0.5421, 0.516], ["O", 0.6641, 0.2485, 0.7065], ["O", 0.9727, 0.1256, 0.3746], ["Hf", 0.4564, 0.6462, 0.3186], ["O", 0.7228, 0.7109, 0.8029], ["O", 0.062, 0.3551, 0.7073], ["Y", 0.5592, 0.2029, 0.4587], ["O", 0.4948, 0.3302, 0.393], ["O", 0.707, 0.4218, 0.2983], ["O", 0.7493, 0.0671, 0.6082], ["Y", 0.9377, 0.6393, 0.5426], ["O", 0.9905, 0.1345, 0.2616], ["Y", 0.4828, 0.3925, 0.5846], ["O", 0.9349, 0.2154, 0.4834], ["Y", 0.4489, 0.7881, 0.7048], ["O", 0.552, 0.7935, 0.6218], ["O", 0.3005, 0.1091, 0.8764], ["O", 0.9643, 0.6213, 0.3556], ["O", 0.601, 0.8603, 0.3073], ["Hf", 0.5632, 0.0168, 0.3294], ["Hf", 0.839, 0.3812, 0.3464], ["Hf", 0.2195, 0.9784, 0.3137], ["O", 0.2575, 0.4994, 0.2961], ["O", 0.3048, 0.166, 0.6195], ["Y", 0.3615, 0.606, 0.8357], ["O", 0.9767, 0.502, 0.2589], ["O", 0.4051, 0.9566, 0.6526], ["O", 0.7763, 0.3485, 0.4249], ["Y", 0.2242, 0.0345, 0.5362], ["O", 0.551, 0.405, 0.6791], ["O", 0.0014, 0.8795, 0.3299], ["O", 0.8207, 0.5045, 0.8573], ["Y", 0.0629, 0.2978, 0.8014], ["Y", 0.3371, 0.8094, 0.4498], ["Hf", 0.0745, 0.4657, 0.6341], ["O", 0.8427, 0.6906, 0.4682], ["O", 0.2743, 0.1887, 0.307], ["O", 0.835, 0.2276, 0.7908], ["Y", 0.5317, 0.9733, 0.5725], ["O", 0.9412, 0.0393, 0.6819], ["Y", 0.4439, 0.1556, 0.6886], ["O", 0.3232, 0.4378, 0.617], ["O", 0.1558, 0.7959, 0.2702], ["H", 0.689, 0.7098, 0.2353], ["H", 0.9585, 0.4479, 0.2242], ["H", 0.3764, 0.8058, 0.2341], ["H", 0.9989, 0.1463, 0.2205], ["H", 0.2517, 0.0977, 0.9122], ["H", 0.1074, 0.8081, 0.8973], ["H", 0.4652, 0.507, 0.9206], ["H", 0.9011, 0.8706, 0.8844]]}, "structure_after_r2scan": {"lattice_angstrom": [[11.0, 0.0, 0.0], [-5.5, 9.526, 0.0], [0.0, 0.0, 23.211]], "sites_fractional": [["Mo", 0.1763, 0.7422, 0.0716], ["S", 0.8414, 0.4077, 0.0023], ["S", 0.8405, 0.407, 0.1364], ["Mo", 0.342, 0.0753, 0.0712], ["S", 0.0106, 0.7433, 0.0045], ["S", 0.0068, 0.7401, 0.1386], ["Mo", 0.175, 0.2427, 0.0712], ["S", 0.8434, 0.9121, 0.004], ["S", 0.84, 0.9088, 0.1383], ["Mo", 0.343, 0.576, 0.0706], ["S", 0.0089, 0.2421, 0.003], ["S", 0.0088, 0.2457, 0.1375], ["Mo", 0.5094, 0.9087, 0.071], ["S", 0.1772, 0.5778, 0.0028], ["S", 0.1758, 0.5745, 0.1377], ["Mo", 0.5078, 0.4077, 0.0702], ["S", 0.1737, 0.0746, 0.0047], ["S", 0.1751, 0.0756, 0.1388], ["Mo", 0.6762, 0.743, 0.0697], ["S", 0.3401, 0.4075, 0.0039], ["S", 0.3426, 0.4094, 0.1384], ["Mo", 0.8421, 0.0767, 0.0712], ["S", 0.5089, 0.7434, 0.0031], ["S", 0.5111, 0.7418, 0.1377], ["Mo", 0.6741, 0.2412, 0.0701], ["S", 0.3424, 0.9089, 0.0038], ["S", 0.3432, 0.9091, 0.1385], ["Mo", 0.8422, 0.5745, 0.07], ["S", 0.5071, 0.2406, 0.0028], ["S", 0.5087, 0.2427, 0.1382], ["Mo", 0.0073, 0.9084, 0.0716], ["S", 0.6764, 0.5743, 0.0028], ["S", 0.6749, 0.5748, 0.1368], ["Mo", 0.0093, 0.41, 0.0695], ["S", 0.6754, 0.0747, 0.0032], ["S", 0.6751, 0.0761, 0.1385], ["Hf", 0.7752, 0.4414, 0.6657], ["Hf", 0.1748, 0.6129, 0.3048], ["O", 0.2247, 0.9022, 0.388], ["Y", 0.9075, 0.8858, 0.7532], ["O", 0.3828, 0.9798, 0.5107], ["O", 0.3564, 0.7058, 0.2481], ["O", 0.7519, 0.1775, 0.3172], ["O", 0.4541, 0.5996, 0.7486], ["O", 0.5133, 0.5779, 0.8963], ["O", 0.9933, 0.4537, 0.545], ["O", 0.1259, 0.5075, 0.8169], ["Hf", 0.3436, 0.2542, 0.8163], ["O", 0.8195, 0.9165, 0.5202], ["Y", 0.824, 0.158, 0.6951], ["Hf", 0.9424, 0.0369, 0.4521], ["O", 0.4041, 0.256, 0.5019], ["O", 0.7572, 0.7277, 0.2616], ["O", 0.8578, 0.3267, 0.6349], ["O", 0.531, 0.0138, 0.4075], ["Y", 0.3865, 0.6202, 0.5629], ["Hf", 0.6971, 0.0036, 0.8214], ["Y", 0.7888, 0.8801, 0.6146], ["O", 0.056, 0.8152, 0.7455], ["O", 0.0444, 0.4309, 0.3588], ["O", 0.2662, 0.365, 0.8525], ["O", 0.6576, 0.9567, 0.7387], ["Hf", 0.4941, 0.3164, 0.3075], ["O", 0.1611, 0.7805, 0.8694], ["O", 0.866, 0.7792, 0.9024], ["O", 0.0937, 0.7009, 0.4666], ["O", 0.4456, 0.0843, 0.2939], ["O", 0.5154, 0.8121, 0.5025], ["Y", 0.6847, 0.3026, 0.8033], ["O", 0.6582, 0.1859, 0.5378], ["Y", 0.6643, 0.7327, 0.4676], ["Hf", 0.8574, 0.2338, 0.5554], ["O", 0.7963, 0.5158, 0.7462], ["Y", 0.0238, 0.6309, 0.8009], ["Y", 0.9186, 0.6698, 0.2724], ["O", 0.2555, 0.6504, 0.6341], ["O", 0.4252, 0.1358, 0.7778], ["O", 0.8874, 0.0149, 0.8257], ["O", 0.0399, 0.2645, 0.598], ["O", 0.0859, 0.9824, 0.463], ["Y", 0.3706, 0.9422, 0.8311], ["Y", 0.1664, 0.227, 0.66], ["O", 0.0829, 0.8382, 0.589], ["O", 0.7469, 0.7268, 0.6875], ["O", 0.5038, 0.591, 0.3976], ["O", 0.7331, 0.499, 0.5894], ["O", 0.2902, 0.7794, 0.7587], ["Y", 0.0736, 0.4328, 0.4541], ["Y", 0.132, 0.2718, 0.3281], ["Y", 0.167, 0.7951, 0.6691], ["O", 0.501, 0.4917, 0.2842], ["Hf", 0.9985, 0.7771, 0.4153], ["O", 0.5036, 0.8325, 0.8424], ["Hf", 0.7082, 0.5993, 0.8717], ["O", 0.8249, 0.8562, 0.4039], ["O", 0.2109, 0.3303, 0.4215], ["O", 0.2672, 0.583, 0.4862], ["O", 0.9916, 0.5806, 0.6575], ["Y", 0.8409, 0.936, 0.3137], ["O", 0.599, 0.1046, 0.8521], ["O", 0.5478, 0.4172, 0.8123], ["Hf", 0.404, 0.4046, 0.4443], ["O", 0.2058, 0.2079, 0.7544], ["Hf", 0.617, 0.5656, 0.7365], ["O", 0.3279, 0.7059, 0.3626], ["O", 0.5081, 0.5344, 0.5145], ["O", 0.6693, 0.2418, 0.7072], ["O", 0.9535, 0.1135, 0.3733], ["Hf", 0.4572, 0.6371, 0.3185], ["O", 0.7305, 0.7035, 0.8017], ["O", 0.065, 0.3455, 0.7067], ["Y", 0.5588, 0.1943, 0.4584], ["O", 0.494, 0.3219, 0.392], ["O", 0.7045, 0.4123, 0.2966], ["O", 0.7523, 0.0586, 0.6079], ["Y", 0.9445, 0.6323, 0.5432], ["O", 0.9914, 0.1183, 0.2579], ["Y", 0.4882, 0.3858, 0.5841], ["O", 0.941, 0.209, 0.4837], ["Y", 0.4551, 0.7816, 0.7013], ["O", 0.5571, 0.7853, 0.6182], ["O", 0.2945, 0.0972, 0.8748], ["O", 0.9511, 0.6139, 0.3569], ["O", 0.6045, 0.8535, 0.3126], ["Hf", 0.5706, 0.0164, 0.3275], ["Hf", 0.8377, 0.3795, 0.3468], ["Hf", 0.2237, 0.9706, 0.3128], ["O", 0.2582, 0.4863, 0.2946], ["O", 0.3123, 0.1606, 0.6195], ["Y", 0.3565, 0.6057, 0.8305], ["O", 0.978, 0.4965, 0.2574], ["O", 0.4105, 0.9478, 0.6516], ["O", 0.7758, 0.3396, 0.4252], ["Y", 0.2293, 0.0264, 0.5373], ["O", 0.5556, 0.3976, 0.6798], ["O", 0.0093, 0.877, 0.3222], ["O", 0.8151, 0.5015, 0.8602], ["Y", 0.0636, 0.2908, 0.8006], ["Y", 0.3339, 0.8012, 0.4481], ["Hf", 0.0788, 0.4567, 0.6334], ["O", 0.8406, 0.6763, 0.4736], ["O", 0.2726, 0.1813, 0.3066], ["O", 0.8353, 0.2184, 0.7912], ["Y", 0.5362, 0.9635, 0.5698], ["O", 0.9438, 0.0309, 0.6807], ["Y", 0.4509, 0.1477, 0.6875], ["O", 0.3266, 0.4296, 0.6156], ["O", 0.1633, 0.7857, 0.2701], ["H", 0.6668, 0.6401, 0.2594], ["H", 0.9473, 0.4245, 0.2286], ["H", 0.3821, 0.7999, 0.2366], ["H", 0.0388, 0.1126, 0.2242], ["H", 0.2342, 0.0794, 0.9077], ["H", 0.1099, 0.7994, 0.8984], ["H", 0.438, 0.4828, 0.9038], ["H", 0.8812, 0.8676, 0.8862]]}, "definitions": "The barrier for holes is the channel's valence edge less the insulator's, and that for electrons is the insulator's conduction edge less the channel's. By our own rule, the glass's valence edge passes over one filled level for every 20 anions, which in oxides usually puts it 0.2 to 0.7 eV under the highest, and with nitrogen can put it further. Its conduction edge passes over up to as many empty levels that are spread over fewer than ten atoms.", "run_times": ["r²SCAN and HSE06 on the channel in our DFT code, 2 runs (3 to 12 atoms): 8 to 30 s each on 16 vCPUs (AMD EPYC, Intel Xeon).", "melt, quench and vibrations of the glass with PET-MAD, 6 runs (100 atoms): 817 to 2,435 s each on 4 vCPUs (AMD EPYC, Intel Xeon).", "r²SCAN relaxation of the glass in our DFT code, 6 runs (100 atoms): 162 to 617 s each on 16 vCPUs (AMD EPYC, Intel Xeon).", "levels of the glass in our DFT code, once with HSE06 and twice with dielectric-dependent PBE0, 6 runs (100 atoms): 438 to 1,400 s each on 16 vCPUs (AMD EPYC, Intel Xeon).", "melt and quench of the film with PET-MAD, 16 runs (120 atoms): 1,309 to 3,450 s each on 4 vCPUs (AMD EPYC).", "relaxation of the sheet on the film with PET-MAD and D3, 16 runs (156 atoms): 370 to 601 s each on 4 vCPUs (AMD EPYC).", "r²SCAN+rVV10 relaxation of the stack in our DFT code, 16 runs (156 atoms): 68 to 135 s each on 16 vCPUs (AMD EPYC, Intel Xeon)."]}